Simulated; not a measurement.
{"formula": "Ba2SrZn9", "space_group": "R-3m", "property": "orbital make-up of the electronic states", "method": {"name": "r²SCAN, with Löwdin's projections of the states", "program": "our DFT code", "known_error": "In our tests on 61 crystals, our DFT code and VASP agreed within 0.05 eV on a centre and 1 point on a share nine times in ten, but another choice of orbitals often changes a share by 10 to 60% of itself, and typically moves a centre by 0.1 eV, or by 0.3 for an early metal's d and 0.7 for a metal's p."}, "notes": ["Our DFT code projects the states on free atoms' orbitals, made orthogonal by Löwdin's method, and our own script averages over energy, so counts and shares are approximate.", "A shell's centre is the mean energy of the middle 80% of its filled states, over all its element's atoms, and its marks are the means around their 10% and 90% points. Its count includes its share of the bonds, so a formally empty shell has one too.", "In our tests against measurement (in arXiv:1505.05245 and arXiv:2007.11150), r²SCAN put the d states of Zn and Cd 1.6 to 3.2 eV too high.", "Energies are from the Fermi level, and states are counted down to −17 eV. A shell may have gaps between its marks, so its centre is a mean and needn't be a level. Weight in a distant band can pull a mark far out, and the centre too.", "Densities of states are of both spins, and are converged to about 5%, except beside narrow peaks and in dips. Those at the Fermi level are averaged over about 0.1 eV, so beside a steep edge they take in its tail.", "The empty d shells of Ba and Sr are projected on for the shares, and not for the counts.", "The d shells of Ba and Sr are wide enough to take in part of the neighbours' states, so their weight at the Fermi level can be too high.", "These states are calculated without spin–orbit coupling, which would split Ba 5p."], "caution": "Some of these results are doubtful; see the notes after them.", "values": {"filled_shells": {"Ba 5p": {"electrons_per_atom": 6.0, "centre_eV": -14.12, "lower_mark_eV": -14.6, "upper_mark_eV": -13.7}, "Zn 3d": {"electrons_per_atom": 10.0, "centre_eV": -7.42, "lower_mark_eV": -8.0, "upper_mark_eV": -6.9}}, "states_at_the_fermi_level_per_eV_per_atom": 0.46, "mean_states_per_eV_per_atom_in_ranges_from_the_fermi_level": {"−1.5 to 0 eV": 0.42, "−0.3 to 0 eV": 0.5, "0 to 0.3 eV": 0.43, "0 to 1.5 eV": 0.39}, "shares_at_the_fermi_level_percent": {"Ba 5d": 32, "Sr 4d": 16, "Zn 3d": 1, "the rest": 50}, "states_at_the_fermi_level_per_eV_per_atom_of_its_element": {"Ba 5d": 0.88, "Sr 4d": 0.89, "Zn 3d": 0.008}}, "structure": {"cell": {"a": 6.316, "c": 23.334}, "sites": [["Ba", "6c", 0, 0, 0.1547], ["Sr", "3a", 0, 0, 0], ["Zn", "3b", 0, 0, 0.5], ["Zn", "6c", 0, 0, 0.3094], ["Zn", "18h", 0.1994, 0.8006, 0.2622]], "relaxed_in": "r²SCAN", "starting_structure": "a calculated one from the Alexandria database"}, "ground_state": {"method": "r²SCAN", "program": "our DFT code", "energy_above_hull_meV_per_atom": 64, "magnetic_order": "none"}, "notes_on_the_results": {"notes": ["Within 1.5 eV of the Fermi level the density of states, per eV and atom and averaged over about 0.1 eV, is highest (0.61) at −0.55 eV. It stays above half of that from −1.18 to +0.38 eV. Within 1.5 eV of the Fermi level it is lowest (0.22) at −1.35 eV.", "The rest of the states lies in shells that aren't named, such as most elements' outer s, or in no orbital, as between the atoms. At the Fermi level it is so large that the named shells are a poor description. Most metals' empty p shells aren't projected on, so their neighbours' counts and shares take in part of that weight.", "The remaining notes are on the crystal's structure and ground state.", "The crystal's relaxation moved far from the starting structure."]}, "run_times": {"this_property": ["Our DFT code, r²SCAN single point with density of states, 2 runs (12 atoms, 7×7×7 k-mesh, 13×13×13 k-mesh for the density of states): 26 to 54 s each on 16 vCPUs.", "Of these, the runs added for the analysis of the shells (methods run: r²SCAN) used 14 vCPU-minutes.", "Of these, the runs added for the analysis of the Fermi level (methods run: r²SCAN) used 6.9 vCPU-minutes.", "A calculation may also rest on runs that weren't added for it."]}}